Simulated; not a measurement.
{"material": "amorphous SiO₂/largely crystalline HfO₂ with an oxide layer of 75% Lu and 25% Nb", "family": "dipole layers between amorphous silica and largely crystalline hafnia", "design": {"dopant": "Lu", "codopant": "Nb", "share": 25}, "added_cations_1e14_per_cm2": {"Lu": 5.44, "Nb": 1.81}, "method": "Learned potentials made this structure. NEP89 quenched the two films, and PET-MAD relaxed them, and then, with every mass set to 25 u, melted the middle of the stack at 5000 K, held it at 3200 K for 4.5 ps, cooled it to 1400 K in 9 ps and then to 100 K, and relaxed it. r²SCAN at 500 eV (PAW, Γ point, dipole correction) then relaxed it for up to 12 steps, towards 0.12 eV/Å. Atoms tagged 0 stayed where the potentials put them, and those tagged 2 moved as one body. The undoped stacks' and crystalline oxides' values were calculated beforehand in the DFT code, with the same PAW files. A threshold shift is the vacuum step of a blank, which is the same stack with a layer of HfO₂, less this stack's.", "check_against_measurements": "This method missed its check: for six elements, differences between mean shifts were 0.32 V off, where 0.25 was allowed and predicting no change gives 0.44. That supports a large change's direction, and not its size. The other quantities are unchecked. No measured shift was compared for Lu. No measured shift was compared for Nb.", "limits": "There is no silicon channel, gate metal or fixed charge, and the layer was put at the interface by hand. The potentials have no explicit long-range electrostatics. PET-MAD's energies favour large dipoles more than r²SCAN's do, so it probably exaggerates differences between layers. The slab's free faces can set its gap. The melt's height is fixed by an assumed volume for each oxide, which the added thickness mostly repeats.", "note": "This is one small glass. Its step scatters from glass to glass by 0.6 to 1.2 V, depending on the layer, so only the mean of many is a prediction. A state's shares are as the DFT code divides it among the atoms, and another division would give other shares.", "zero_of_the_shifts": "The blank only adds HfO₂ to HfO₂, which should shift nothing, yet its vacuum step lies 0.26 ± 0.05 V from that of the stack with no layer, for an unknown cause. So the zero of these shifts is unsure by about that much, and those from the blank were mostly more negative than the measured ones. This layer's mean shift is negative from the blank and positive from the stack with no layer, so the calculation doesn't show which way it moves a threshold.", "threshold_shift_of_all_cells_V": {"mean": -0.088, "standard_error": 0.078, "cells": 126, "mean_from_the_stack_with_no_layer": 0.186}, "r2SCAN": {"vacuum_step_hafnia_less_silica_eV": -1.615, "slab_gap_eV": 3.376, "highest_filled_state_shares": {"Si": 0.02, "O": 0.89, "Hf": 0.02, "Lu": 0.07, "Nb": 0.0}, "lowest_empty_state_shares": {"Si": 0.01, "O": 0.32, "Hf": 0.04, "Lu": 0.01, "Nb": 0.63}, "threshold_shift_V": -0.078, "largest_force_left_eV_per_angstrom": 0.045, "dopants": {"Lu": {"effective_coordination_number": 4.78, "oxygen_bond_angstrom": 2.203, "share_of_its_oxygens_on_Si": 0.64, "share_of_its_oxygens_on_Hf": 0.36}, "Nb": {"effective_coordination_number": 4.8, "oxygen_bond_angstrom": 1.925, "share_of_its_oxygens_on_Si": 0.6, "share_of_its_oxygens_on_Hf": 0.4}}, "Si_O_Si_bridges": 35, "oxygens_on_one_Si": 25, "O_O_bonds": 0}, "structure_from_the_learned_potentials": {"cell_angstrom": [10.5, 10.5, 29.0], "elements": "Si O O O O O Si O O O O O Si Si O Si O O O Si O O O Si O Si Si Si O O Si Si O Si Si Si O O O Si Si O Si O O Si O O O O O Si O Si O O O O Si O Si O Si O O O O O O O O O O O O O O O Hf Hf O O O O O Hf Hf Hf Hf O O O O O O O Hf O Hf Hf O Hf O Hf Hf O O O O O Hf O O O O O O Hf O O O Hf O O Hf Hf O Hf O O Hf O Hf Hf O Hf O O O O O O Hf Hf O O O Lu O Lu Lu O Lu O O O Nb Lu O Nb O Lu O O O O", "tags": "1101111100111111100001001000011101100010000010000010101010100010111001111112221212212121112122112122222122211121121221121211111222122122111222111111111111111111111111", "positions_angstrom": [[8.919, 1.739, 13.299], [1.161, 3.758, 18.055], [5.498, 1.942, 7.64], [5.421, 8.547, 11.747], [7.47, 2.41, 13.329], [2.295, 8.198, 13.1], [2.346, 6.507, 9.319], [5.61, 2.286, 15.756], [8.62, 5.064, 6.541], [3.021, 6.167, 7.847], [3.505, 0.751, 12.235], [2.583, 4.789, 16.382], [4.695, 8.389, 10.319], [3.138, 4.233, 13.179], [3.613, 7.206, 10.1], [8.859, 6.71, 10.286], [8.384, 5.844, 9.038], [2.45, 4.68, 5.638], [6.457, 4.384, 7.869], [3.416, 8.642, 6.102], [3.221, 0.674, 7.28], [9.373, 5.812, 11.484], [1.993, 8.897, 6.897], [6.089, 3.212, 6.818], [0.63, 3.205, 15.4], [8.752, 9.887, 7.163], [2.376, 6.126, 6.332], [6.188, 8.374, 7.652], [5.011, 3.895, 5.815], [3.893, 1.771, 9.778], [1.046, 4.28, 16.473], [4.374, 0.634, 10.869], [9.232, 0.253, 5.863], [5.599, 5.669, 13.925], [9.876, 7.022, 16.622], [0.744, 7.982, 7.424], [3.233, 3.182, 7.633], [9.786, 8.64, 7.335], [1.086, 7.566, 8.968], [7.53, 5.58, 7.656], [8.826, 3.444, 6.442], [0.48, 1.343, 7.48], [0.002, 1.269, 5.921], [3.533, 9.895, 5.071], [1.65, 5.299, 10.072], [3.462, 3.5, 6.034], [7.404, 2.807, 5.97], [4.726, 8.61, 7.035], [8.807, 0.345, 8.482], [3.287, 2.171, 5.127], [2.231, 3.353, 12.132], [3.953, 1.818, 8.182], [10.136, 2.685, 12.667], [2.821, 0.724, 5.674], [0.041, 5.551, 16.432], [9.991, 2.781, 5.514], [2.278, 5.526, 13.551], [9.069, 2.975, 7.984], [1.744, 7.012, 14.007], [6.768, 6.92, 7.234], [9.789, 1.638, 8.541], [0.836, 6.633, 6.494], [0.423, 1.561, 15.402], [7.237, 9.408, 6.989], [3.945, 9.801, 10.033], [10.454, 2.11, 9.956], [2.159, 7.242, 15.556], [3.229, 7.18, 5.42], [1.272, 0.677, 5.16], [8.609, 8.234, 10.311], [8.949, 0.397, 12.368], [5.992, 8.389, 9.263], [0.99, 5.2, 20.104], [6.204, 5.268, 20.09], [8.916, 1.867, 20.266], [10.095, 5.326, 23.88], [2.038, 5.332, 23.919], [7.606, 3.584, 22.111], [2.202, 1.218, 18.34], [0.89, 0.077, 23.5], [3.511, 9.435, 15.838], [10.132, 3.576, 21.922], [2.039, 8.826, 23.919], [3.71, 10.289, 18.191], [4.839, 5.338, 23.861], [10.196, 0.096, 19.775], [3.47, 8.831, 22.384], [10.342, 3.526, 19.756], [2.522, 5.45, 18.641], [6.299, 8.912, 19.891], [4.841, 1.838, 23.862], [0.172, 8.397, 16.641], [10.132, 7.078, 21.923], [4.88, 7.083, 21.902], [1.28, 9.902, 18.816], [6.468, 3.559, 18.156], [8.723, 5.334, 22.407], [3.831, 8.81, 20.344], [8.722, 1.834, 22.407], [0.89, 7.079, 23.501], [7.608, 7.086, 22.111], [6.131, 0.086, 23.494], [4.839, 8.836, 23.858], [2.248, 8.444, 17.138], [0.891, 3.578, 23.502], [2.352, 0.078, 22.101], [4.88, 3.581, 21.906], [8.08, 8.238, 13.037], [5.108, 7.148, 14.106], [1.281, 7.11, 18.555], [6.132, 3.585, 23.494], [8.922, 3.552, 18.313], [6.236, 1.753, 19.974], [7.279, 5.336, 23.924], [3.674, 1.823, 20.053], [2.354, 3.581, 22.104], [10.095, 8.834, 23.879], [4.781, 0.412, 16.377], [9.084, 6.869, 18.107], [2.041, 1.828, 23.919], [8.834, 0.188, 18.317], [6.132, 7.086, 23.491], [3.705, 5.385, 20.264], [5.415, 4.945, 15.406], [5.044, 7.181, 19.723], [7.54, 5.257, 18.638], [7.202, 5.554, 13.546], [3.471, 1.831, 22.387], [7.282, 1.837, 23.929], [7.604, 0.088, 22.112], [5.093, 3.51, 19.795], [7.279, 8.837, 23.925], [3.47, 5.333, 22.387], [4.975, 10.481, 19.772], [2.351, 7.081, 22.1], [8.722, 8.837, 22.405], [9.246, 8.728, 20.141], [0.907, 1.808, 19.823], [3.695, 7.12, 18.154], [4.879, 0.084, 21.906], [10.099, 1.828, 23.875], [10.13, 0.074, 21.92], [10.311, 6.888, 19.849], [7.663, 1.86, 18.581], [8.924, 5.357, 20.219], [4.711, 4.731, 12.837], [6.519, 6.959, 18.218], [1.4, 1.322, 12.379], [1.404, 0.891, 14.318], [7.493, 9.672, 11.507], [0.341, 3.999, 11.059], [0.101, 6.814, 13.809], [5.508, 1.917, 13.484], [4.034, 4.045, 18.158], [5.411, 0.07, 14.451], [0.775, 1.109, 16.909], [4.35, 3.622, 16.221], [4.181, 8.922, 13.692], [6.283, 0.199, 17.81], [8.705, 6.744, 13.697], [3.576, 3.192, 14.383], [7.699, 8.82, 18.375], [9.387, 1.379, 14.867], [8.592, 7.07, 15.59], [5.912, 0.78, 11.363], [3.414, 1.898, 16.819]]}, "structure_after_r2SCAN": {"cell_angstrom": [10.5, 10.5, 29.0], "elements": "Si O O O O O Si O O O O O Si Si O Si O O O Si O O O Si O Si Si Si O O Si Si O Si Si Si O O O Si Si O Si O O Si O O O O O Si O Si O O O O Si O Si O Si O O O O O O O O O O O O O O O Hf Hf O O O O O Hf Hf Hf Hf O O O O O O O Hf O Hf Hf O Hf O Hf Hf O O O O O Hf O O O O O O Hf O O O Hf O O Hf Hf O Hf O O Hf O Hf Hf O Hf O O O O O O Hf Hf O O O Lu O Lu Lu O Lu O O O Nb Lu O Nb O Lu O O O O", "tags": "1101111100111111100001001000011101100010000010000010101010100010111001111112221212212121112122112122222122211121121221121211111222122122111222111111111111111111111111", "positions_angstrom": [[8.674, 1.508, 13.142], [0.776, 3.202, 17.806], [5.498, 1.942, 7.64], [5.224, 8.354, 11.699], [7.165, 2.023, 13.168], [1.976, 7.656, 12.868], [2.263, 6.418, 9.3], [5.31, 1.79, 15.586], [8.62, 5.064, 6.541], [3.021, 6.167, 7.847], [3.164, 0.441, 12.051], [2.266, 4.311, 16.223], [4.59, 8.235, 10.237], [2.832, 3.824, 13.042], [3.555, 7.011, 10.111], [8.778, 6.668, 10.286], [8.402, 5.815, 9.014], [2.45, 4.68, 5.638], [6.457, 4.384, 7.869], [3.416, 8.642, 6.102], [3.221, 0.674, 7.28], [9.134, 5.726, 11.504], [1.993, 8.897, 6.897], [6.089, 3.212, 6.818], [0.439, 2.687, 15.148], [8.752, 9.887, 7.163], [2.376, 6.126, 6.332], [6.188, 8.374, 7.652], [5.011, 3.895, 5.815], [3.803, 1.661, 9.752], [0.739, 3.768, 16.24], [4.123, 0.412, 10.758], [9.232, 0.253, 5.863], [5.275, 5.295, 13.82], [9.536, 6.471, 16.405], [0.744, 7.982, 7.424], [3.233, 3.182, 7.633], [9.786, 8.64, 7.335], [1.079, 7.554, 8.964], [7.53, 5.58, 7.656], [8.826, 3.444, 6.442], [0.48, 1.343, 7.48], [0.002, 1.269, 5.921], [3.533, 9.895, 5.071], [1.481, 5.229, 10.01], [3.462, 3.5, 6.034], [7.404, 2.807, 5.97], [4.726, 8.61, 7.035], [8.807, 0.345, 8.482], [3.287, 2.171, 5.127], [2.02, 2.964, 11.924], [3.953, 1.818, 8.182], [9.835, 2.547, 12.588], [2.821, 0.724, 5.674], [-0.308, 5.003, 16.163], [9.991, 2.781, 5.514], [1.77, 5.008, 13.344], [9.069, 2.975, 7.984], [1.39, 6.549, 13.844], [6.768, 6.92, 7.234], [9.789, 1.638, 8.541], [0.836, 6.633, 6.494], [0.143, 1.063, 15.127], [7.237, 9.408, 6.989], [3.794, 9.6, 9.854], [10.442, 2.01, 9.979], [1.874, 6.735, 15.369], [3.229, 7.18, 5.42], [1.272, 0.677, 5.16], [8.555, 8.192, 10.299], [8.881, 0.219, 12.136], [5.96, 8.334, 9.269], [0.618, 4.601, 19.873], [5.858, 4.653, 19.857], [8.543, 1.254, 20.019], [9.73, 4.709, 23.636], [1.673, 4.714, 23.675], [7.241, 2.966, 21.867], [1.844, 0.675, 18.093], [0.525, -0.541, 23.256], [3.132, 8.97, 15.607], [9.767, 2.958, 21.679], [1.674, 8.208, 23.675], [3.352, 9.738, 17.957], [4.474, 4.72, 23.617], [9.83, -0.498, 19.522], [3.105, 8.213, 22.141], [9.963, 2.94, 19.503], [2.152, 4.89, 18.434], [5.945, 8.316, 19.608], [4.476, 1.22, 23.619], [-0.152, 7.834, 16.472], [9.767, 6.46, 21.679], [4.516, 6.465, 21.659], [0.928, 9.354, 18.565], [6.072, 2.964, 17.902], [8.358, 4.716, 22.163], [3.473, 8.206, 20.098], [8.357, 1.216, 22.163], [0.525, 6.461, 23.258], [7.243, 6.468, 21.868], [5.766, -0.532, 23.251], [4.475, 8.218, 23.615], [1.92, 7.919, 16.957], [0.526, 2.96, 23.258], [1.987, -0.54, 21.857], [4.515, 2.964, 21.662], [7.787, 8.008, 12.993], [4.782, 6.766, 14.046], [0.942, 6.567, 18.38], [5.767, 2.967, 23.25], [8.541, 2.941, 18.064], [5.88, 1.144, 19.723], [6.915, 4.718, 23.68], [3.314, 1.224, 19.837], [1.989, 2.964, 21.86], [9.73, 8.216, 23.635], [4.438, -0.101, 16.155], [8.755, 6.246, 17.888], [1.677, 1.21, 23.675], [8.49, -0.399, 18.052], [5.767, 6.468, 23.248], [3.351, 4.802, 20.041], [5.11, 4.481, 15.26], [4.698, 6.578, 19.48], [7.176, 4.648, 18.394], [6.857, 5.24, 13.362], [3.106, 1.213, 22.143], [6.918, 1.22, 23.685], [7.239, -0.53, 21.869], [4.739, 2.901, 19.573], [6.915, 8.219, 23.681], [3.105, 4.715, 22.143], [4.615, 9.873, 19.535], [1.986, 6.463, 21.856], [8.357, 8.219, 22.162], [8.883, 8.132, 19.89], [0.527, 1.228, 19.558], [3.353, 6.544, 17.936], [4.514, -0.534, 21.662], [9.735, 1.21, 23.632], [9.765, -0.544, 21.676], [9.945, 6.289, 19.616], [7.299, 1.25, 18.321], [8.559, 4.74, 19.98], [4.347, 4.432, 12.72], [6.167, 6.345, 17.98], [0.96, 0.98, 12.015], [1.014, 0.412, 13.954], [7.278, 9.491, 11.493], [0.235, 3.926, 11.128], [-0.26, 6.479, 13.774], [5.189, 1.508, 13.346], [3.648, 3.463, 17.987], [5.086, -0.38, 14.246], [0.497, 0.532, 16.608], [4.063, 3.122, 16.076], [3.814, 8.491, 13.508], [5.937, -0.391, 17.561], [8.354, 6.438, 13.547], [3.287, 2.778, 14.227], [7.34, 8.219, 18.068], [9.066, 1.022, 14.688], [8.195, 6.62, 15.463], [5.649, 0.535, 11.296], [3.093, 1.39, 16.599]]}, "run_times": ["melt and quench of 2 cells with the learned potential PET-MAD, 64 runs (166 atoms): 3,004 to 6,030 s each on 4 vCPUs (AMD EPYC).", "r²SCAN relaxation, 127 runs (166 atoms): 113 to 1,209 s each on 16 vCPUs (AMD EPYC, Intel Xeon).", "HSE06 single point, 4 runs (166 atoms): 428 to 587 s each on 16 vCPUs (AMD EPYC)."]}